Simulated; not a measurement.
{"reaction": "HfCl4(AsH3) → HfCl4 + AsH3", "what": "Loss of AsH3 from (arsine)tetrachlorohafnium as a neutral molecule, in the gas", "ligands": {"AsH3": "arsine"}, "about": "Each species is calculated as one uncharged molecule in vacuum, in its lowest form found, whatever its form in a real solid, liquid or vapour. Molecules are chosen to fill series, and some have never been made.", "series": ["Loss of AsH3 from MCl4(AsH3) as a neutral molecule, in the gas", "Loss of L from HfCl4L as a neutral molecule, in the gas", "Loss of AsH3 from Hf(AsH3)Z4 as a neutral molecule, in the gas"], "method": {"program": "The DFT code, in Gaussian basis sets, with all electrons and scalar relativity (X2C).", "structures": "Shapes, conformers and spins were searched with the learned potential OrbMol-v2. The lowest few of each spin were then relaxed in PBE0-D3(BJ), which also gave the harmonic vibrations. That used x2c-TZVPPall on C and H, and the energies' basis on other atoms.", "energies": "Single points on those structures, each with a search for lower electronic states, in x2c-TZVPPall (quadruple zeta from K on) with added diffuse functions, and with no counterpoise correction. Open shells are unrestricted, and so is a singlet where that lowers it. Each species has the spin that is lowest in ωB97M-V, which is the main method. ωB97M(2) is a double hybrid.", "CCSD(T)": "On restricted Hartree–Fock orbitals, in x2c-TZVPPall, plus MP2's change on going to x2c-QZVPPall with added diffuse functions. Hf to Hg instead have cc-pwCVTZ-PP and cc-pwCVQZ-PP, with core potentials. The valence is correlated, with any shells just under it, and the rest is frozen. It isn't extrapolated to a complete basis.", "thermal_terms": "An ideal gas at 1 bar, of rigid rotors with PBE0-D3(BJ)'s unscaled harmonic vibrations. The entropy of modes under about 100 cm⁻¹ is damped by Grimme's formula. Only one conformer counts, so entropies and free energies of floppy molecules are rough. All the methods share these terms, and the spin–orbit shift.", "charges_and_bond_orders": "Intrinsic charges and spin populations come from the DFT code's own form of intrinsic atomic orbitals, and bond orders are Wiberg–Mayer indices in similar orbitals.", "spin_orbit_coupling": "Its shift is that of self-consistent two-component PBE0, in a triple-zeta basis with spin–orbit core potentials on heavy atoms. A light degenerate radical has its first-order lowering instead, and a free F, Cl or Br atom has its hydride's shift plus that lowering (an atom's from the DFT code's built-in PBE atom)."}, "check_against_measurements": "This reaction counts as unchecked, as the check had too few cases like it. On 25 measured binding enthalpies of neutral ligands (mostly CO on transition metals, and amines and ethers on group 13), ωB97M-V is off by a mean of 13 kJ/mol (12%), and misses the marks that were set beforehand.", "check_of_the_search": "Of 139 random reactions that were searched again, with 2.5 times the effort and other random starts, 0 of 263 species and 2 of 32 saddles came out over 4 kJ/mol lower. The largest fall in a barrier was 41 kJ/mol (13%). The reaction enthalpies moved by a mean of 0.1 kJ/mol (0.04%). That leaves out 1 whose repeat hadn't ended.", "products_less_reactants": {"enthalpy_at_298_K_kJ_per_mol": {"ωB97M-V": 27.9, "PBE0-D3(BJ)": 31.9, "r²SCAN-D4": 24.5, "ωB97M(2)": 31.5, "CCSD(T)": 27.4}, "agreement": "The 5 values agree on its sign. They span 7 kJ/mol, or 27% of ωB97M-V's.", "its_parts_kJ_per_mol": {"ωB97M-V electronic energy": 34.7, "spin–orbit shift": -0.1, "PBE0-D3(BJ) zero-point energy": -6.2, "heating to 298 K": -0.5}, "PBE0-D3(BJ)_entropy_at_298_K_J_per_mol_K": 133, "ωB97M-V_Gibbs_energy_at_1_bar_kJ_per_mol": {"298 K": -12, "500 K": -40, "700 K": -68}, "D3(BJ)_dispersion's_part_of_PBE0's_value_kJ_per_mol": 13.9}, "the_broken_bond_in_PBE0-D3(BJ)": {"ligand": "AsH3", "distances_Å": {"Hf–As": 2.972}, "bond_order": 0.33, "relaxed_force_constant_N_per_m": 37, "ligand's_intrinsic_charge_e": 0.17, "ligand's_Bader_charge_e": 0.09, "electronic_energy_to_part_the_unrelaxed_fragments_kJ_per_mol": 63, "their_relaxation_afterwards_kJ_per_mol": {"the rest": -20, "the ligand": -5}}, "ceilings_on_the_rate": {"method": "A rough ceiling, as no path was searched: the equilibrium constant, times the rate at which the two products would rejoin if every collision of hard spheres 5 Å across did so, and at most kT/h. A barrier to rejoining, a change of spin or the need to line up makes the real rate lower, perhaps by powers of ten. It's the forward rate alone, in the high-pressure limit, so a small molecule at a reactor's pressure can be far slower, and a surface far faster. The rates aren't checked against measurements, and an error of 10 kJ/mol changes one 8-fold at 300 °C. The methods share their entropies, whose error can be tenfold too, and isn't in the spread.", "200 °C": "In every method it's at the cap that kT/h sets, 10^13.0 per s, so the energies don't limit it.", "300 °C": "In every method it's at the cap that kT/h sets, 10^13.1 per s, so the energies don't limit it.", "400 °C": "In every method it's at the cap that kT/h sets, 10^13.1 per s, so the energies don't limit it."}, "species": [{"species": "HfCl4(AsH3)", "name": "(arsine)tetrachlorohafnium", "formula": "H3AsCl4Hf", "spin": "singlet", "starts_relaxed": {"by the learned potential": 32, "by DFT, until clearly higher": 4}, "in_PBE0-D3(BJ)": {"bonds_to_the_centre": [{"ligand": "Cl", "count": 3, "distances_Å": {"Hf–Cl": 2.332}, "bond_order": 1.0, "relaxed_force_constant_N_per_m": 220, "ligand's_intrinsic_charge_e": -0.34}, {"ligand": "Cl", "count": 1, "distances_Å": {"Hf–Cl": 2.318}, "bond_order": 1.04, "relaxed_force_constant_N_per_m": 242, "ligand's_intrinsic_charge_e": -0.31}, {"ligand": "AsH3", "count": 1, "distances_Å": {"Hf–As": 2.972}, "bond_order": 0.33, "relaxed_force_constant_N_per_m": 37, "ligand's_intrinsic_charge_e": 0.17}], "angles_degrees": {"As–Hf–Cl": [79, 80, 180], "Cl–Hf–Cl": [100, 101, 117]}, "centre's_charge_e": {"intrinsic": 1.15, "Bader": 2.42}, "dipole_moment_D": 3.97, "highest_filled_level_eV": -8.47, "orbital_gap_eV": 6.49, "zero_point_energy_kJ_per_mol": 76.0, "entropy_at_298_K_J_per_mol_K": 458, "strongest_harmonic_infrared_bands_[cm⁻¹,km/mol]": [[132, 20], [375, 258], [900, 91], [2259, 79], [2283, 69]], "atoms_Å": "Hf 0.000 0.000 0.000; Cl -1.107 -1.437 1.466; Cl -1.175 1.886 -0.709; Cl -0.034 -1.268 -1.941; Cl 2.300 0.243 0.304; As 0.052 1.636 2.481; H 0.730 1.114 3.718; H 0.708 2.990 2.463; H -1.235 2.059 3.135"}}, {"species": "HfCl4", "name": "hafnium tetrachloride", "formula": "Cl4Hf", "spin": "singlet", "starts_relaxed": {"by the learned potential": 16, "by DFT, until clearly higher": 3}, "in_PBE0-D3(BJ)": {"bonds_to_the_centre": [{"ligand": "Cl", "count": 4, "distances_Å": {"Hf–Cl": 2.302}, "bond_order": 1.08, "relaxed_force_constant_N_per_m": 263, "ligand's_intrinsic_charge_e": -0.31}], "angles_degrees": {"Cl–Hf–Cl": [109, 110]}, "centre's_charge_e": {"intrinsic": 1.23, "Bader": 2.42}, "dipole_moment_D": 0.0, "highest_filled_level_eV": -9.7, "orbital_gap_eV": 7.6, "zero_point_energy_kJ_per_mol": 12.5, "entropy_at_298_K_J_per_mol_K": 368, "strongest_harmonic_infrared_bands_[cm⁻¹,km/mol]": [[103, 8], [397, 250]], "atoms_Å": "Hf 0.000 0.000 0.000; Cl 0.549 -2.233 0.125; Cl 0.094 0.694 -2.193; Cl 1.488 1.227 1.257; Cl -2.131 0.312 0.813"}}, {"species": "AsH3", "name": "arsine", "formula": "H3As", "smiles": "[AsH3]", "spin": "singlet"}], "run_times": ["search over shapes, conformers and spins, with the learned potential OrbMol-v2, 3 runs (4 to 9 atoms): 18 to 77 s each on 4 vCPUs (AMD EPYC).", "PBE0-D3(BJ) relaxations and vibrations, in the DFT code (9 atoms): 614 s on 8 vCPUs (AMD EPYC).", "single points in four functionals, with PBE0's charges and bond orders, in the DFT code (9 atoms): 124 s on 8 vCPUs (AMD EPYC).", "PBE0-D3(BJ) relaxations and vibrations, in the DFT code, 2 runs (4 to 5 atoms): 25 to 268 s each on 4 vCPUs (AMD EPYC).", "single points in four functionals, with PBE0's charges and bond orders, in the DFT code, 2 runs (4 to 5 atoms): 11 to 47 s each on 4 vCPUs (AMD EPYC).", "PBE0 single points without and with spin–orbit coupling, in the DFT code, 3 runs (4 to 9 atoms): 3 to 23 s each on 4 vCPUs (AMD EPYC).", "CCSD(T) in a triple-zeta basis, and MP2 in a quadruple-zeta one, in the DFT code, 2 runs (5 to 9 atoms): 23 to 179 s each on 16 vCPUs (AMD EPYC).", "CCSD(T) in a triple-zeta basis, and MP2 in a quadruple-zeta one, in the DFT code (4 atoms): 5 s on 4 vCPUs (AMD EPYC).", "PBE0-D3(BJ) single points of the two unrelaxed fragments, in the DFT code (5 atoms): 15 s on 4 vCPUs (AMD EPYC)."]}